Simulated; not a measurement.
{"formula": "BaPbGeO4", "space_group": "P2_12_12_1", "property": "effective masses", "method": {"name": "r²SCAN without spin–orbit coupling or phonons, as the bare bands' conductivity masses, averaged over each edge's carriers at 300 K", "program": "The DFT code and BoltzTraP2 26.3.1", "known_error": "Without spin–orbit coupling, masses in compounds of Tl, Pb, Bi, Po or At can be far off, and in our tests on two lead chalcogenides were about four times the measured ones or more."}, "notes": ["A carrier's mass is the harmonic mean over directions.", "The distance to the next band is the least at one k-point, among the states within 0.1 eV of the edge.", "Spin–orbit coupling on its heavy atoms can change the masses markedly.", "Coordinates of k are in the reciprocal axes of the conventional cell.", "The remaining notes are on the crystal's structure and ground state.", "The gap in r²SCAN is typically 20 to 30% too narrow, by our tests.", "With spin–orbit coupling a gap in r²SCAN is usually too narrow, so it needn't be nearer the real one than the gap without."], "values": {"electron_mass_mₑ": 1.8, "electron_masses_by_direction_mₑ": {"along a": 0.96, "along b": 2.9, "along c": 3.8}, "electron_density_of_states_mass_mₑ": 5.4, "effective_density_of_conduction_states_at_300_K_per_cm3": 3.1e+20, "conduction_bottom_at": "near k = (0.5, 0.33, 0.48)", "distance_to_the_next_conduction_band_eV": 0.0, "hole_mass_mₑ": 2.7, "hole_masses_by_direction_mₑ": {"along b": 1.5, "along c": 3.2, "along a": 6.0}, "hole_density_of_states_mass_mₑ": 5.8, "effective_density_of_valence_states_at_300_K_per_cm3": 3.5e+20, "valence_top_at": "near k = (0.31, 0.44, 0)", "distance_to_the_next_valence_band_eV": 0.0}, "structure": {"cell": {"a": 6.23, "b": 7.69, "c": 10.209}, "sites": [["Ba", "4a", 0.0222, 0.2503, 0.2142], ["Pb", "4a", 0.0688, 0.4508, 0.5909], ["Ge", "4a", 0.0198, 0.958, 0.5902], ["O", "4a", 0.0636, 0.5496, 0.0603], ["O", "4a", 0.0885, 0.7388, 0.5553], ["O", "4a", 0.2, 0.4829, 0.801], ["O", "4a", 0.2434, 0.0482, 0.6662]], "relaxed_in": "r²SCAN", "starting_structure": "a calculated one from the Materials Project"}, "ground_state": {"method": "r²SCAN", "program": "dft", "energy_above_hull_meV_per_atom": 0, "magnetic_order": "none"}, "notes_on_the_results": {"notes": ["Two bands meet at the conduction bottom, to within 5 meV."]}, "run_times": {"this_property": ["r²SCAN single point with band energies, 6 runs (28 atoms, 24 k-points): from 21 s (bands at 30 k-points) to 1.8 min (bands at 320 k-points) on 16 vCPUs (AMD EPYC), summing to 7.5 min.", "r²SCAN single point with band energies (28 atoms, 24 k-points, bands at 2 k-points): 31 s on 4 vCPUs (AMD EPYC).", "BoltzTraP2, band interpolation and Boltzmann transport (28 atoms, 8 bands, 595 irreducible k-points): 12 s on 4 vCPUs (AMD EPYC).", "Together these used 2.0 vCPU-hours."]}}